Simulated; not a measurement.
{"formula": "Ba2Al7Ge", "space_group": "P-4m2", "property": "optical response and colour of a metal", "method": {"name": "r²SCAN", "program": "dft", "known_error": "In our tests on 21 metals, its reflectance near 633 nm missed the measured one by 4 percentage points in the median, but by 19 to 28 in copper, TiN and AuAl₂, and in an earlier test by 38 in VN."}, "notes": ["The spectrum is that of independent particles, without local fields or spin–orbit coupling. The free electrons' damping isn't calculated, but taken as 0.1 eV. The transitions between bands are smeared by 0.1 eV, and their lifetimes, which would smooth peaks and dips, are left out.", "A reflectance is a flat surface's at normal incidence, and the colour is that of its mirror reflection in daylight. They and ε are means over polarisations. The film is free-standing and has that mean ε, and the sunlight is AM1.5G. The sphere is far smaller than the wavelength, and a value for a range is a mean over photon energy.", "The lowest plasmon is taken as the first energy at which ε₁ rises through zero with an ε₂ under 2, or under 5 if that zero is sharp. The strongest peak of energy loss can lie far higher. Over 8 eV ε₁ often grazes zero, so the plasmon can be many eV wide, and another zero could have counted. Its energy hasn't been tested against measurement."], "values": {"unscreened_plasma_energy_of_free_electrons_eV": 4.33, "least_unscreened_plasma_energy_over_polarisations_eV": 1.52, "polarisation_of_plasmon_and_onset": "across c", "lowest_plasmon_eV": 12.17, "interband_onset_eV": null, "reflectance_percent": {"450 nm": 63, "550 nm": 60, "633 nm": 59, "650 nm": 59}, "permittivity_at_633_nm": {"ε1": 2.3, "ε2": 30}, "interband_ε2": {"0.5 eV": 27, "0.75 eV": 29, "1 eV": 25, "1.25 eV": 24, "1.5 eV": 26, "2 eV": 30, "3 eV": 17, "5 eV": 4.4}, "colour_CIELAB": {"L*": 82, "a*": 0, "b*": -2, "C*": 2}, "sunlight_absorbed_by_an_opaque_piece_percent": 39, "daylight_through_a_10_nm_film_percent": 15, "width_of_hyperbolic_range_eV": 0.04, "absorption_of_a_small_sphere_in_water_um2_per_um3": {"400 to 700 nm": 11, "700 to 1350 nm": 4.4}, "mean_interband_ε2_from_800_to_2500_nm": 26}, "structure": {"cell": {"a": 4.63, "c": 11.027}, "sites": [["Ba", "2g", 0, 0.5, 0.2533], ["Al", "1a", 0, 0, 0], ["Al", "1b", 0.5, 0.5, 0], ["Al", "1c", 0.5, 0.5, 0.5], ["Al", "2g", 0, 0.5, 0.624], ["Al", "2g", 0, 0.5, 0.869], ["Ge", "1d", 0, 0, 0.5]], "relaxed_in": "r²SCAN", "starting_structure": "a calculated one from the Alexandria database"}, "ground_state": {"method": "r²SCAN", "program": "dft", "energy_above_hull_meV_per_atom": 43, "magnetic_order": "none"}, "notes_on_the_results": {"notes": ["The free electrons' plasma energy is 4.33 eV (5.2 across c and 1.5 along c). The plasmon is given for light polarised across c, where the crystal conducts best. That polarisation's ε₁ first rises through zero at 1.41 eV, but with an ε₂ of 25 that is too damped to count as a plasmon. The lowest zero that is sharp, or has little loss, is the plasmon at 12.17 eV.", "Up to 8 eV, the mean ε₂ of the transitions between bands has a local peak of 30 at 1.9 eV. For light polarised across c, the ε₂ of the transitions between bands is already over 1 at 0.3 eV, the lowest energy that is looked at, so no onset is given. A clear window, in which it stays under 1 just above the plasmon, is looked for only where the plasmon lies under 5 eV.", "At 633 nm, by axis, ε is −0.23 + 30i across c and 7.4 + 30i along c. Depending on the polarisation, it reflects 60% across c and 57% along c, a contrast of 3 points.", "The absorption of a small sphere of it in water has no strong, clear peak between 0.5 and 5 eV, but rises to 97 μm² per μm³ by 5 eV. The sphere's plasmon needs ε₁ near −3.5 and a small ε₂.", "From 0.3 eV, the lowest energy that is looked at, to 1.40 eV, ε₁ is negative for one polarisation and positive for another, and that is the widest of several such stretches. But to count as hyperbolic it has to be larger in size than ε₂ in both, and no such range is 0.05 eV wide. Within that stretch it comes nearest at 0.58 eV, where ε is −54 + 48i across c and 20 + 17i along c."]}, "run_times": {"this_property": ["r²SCAN single point with independent-particle optics (10 atoms, 256 k-points, 128-point k-mesh for the optics, 106 bands, k·p interpolation between the k-points): 79 s on 4 vCPUs (AMD EPYC)."]}}